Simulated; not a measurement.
{"formula": "LaMoN3", "space_group": "R3c", "property": "Seebeck coefficient against doping and temperature", "of": {"carriers": "electrons"}, "method": {"name": "Boltzmann equation at a constant relaxation time, on r²SCAN's bands with spin–orbit coupling", "program": "The DFT code and BoltzTraP2 26.3.1", "known_error": "In our only tests with gaps over 1 eV in r²SCAN, on three oxides and TiCoSb, whose gaps reach 2.2 eV, it fell short of all 14 measured coefficients, typically by a third."}, "notes": ["BoltzTraP2 interpolated the bands from 496 k-points that symmetry leaves distinct, and misses further points near the edges by about 1 meV.", "Each mass is that of one parabolic band with as many electrons and the same conductivity or Seebeck coefficient. Those are of the electrons alone, and count the undoped crystal's own among them.", "The values without an axis are for grains of all orientations side by side.", "While one sign of carrier conducts, the coefficient depends on how the relaxation time changes with energy, and not on its length. The second set of values has scattering in proportion to the density of states, which in doped crystals missed measurements by more, nearly always falling short, and sometimes had the wrong sign.", "Doping only moves the Fermi level in the static crystal's bands, which is crude at 10²¹ per cm³. Phonon drag and polarons are left out, and whether the crystal can be so doped or so heated isn't calculated.", "The remaining notes are on the crystal's structure and ground state.", "The gap in r²SCAN is typically 20 to 30% too narrow, by our tests."], "caution": "Some of these results are doubtful; see the notes after them.", "structure": {"cell": {"a": 5.694, "c": 14.031}, "sites": [["La", "6a", 0, 0, 0], ["Mo", "6a", 0, 0, 0.247], ["N", "18b", 0.1147, 0.335, 0.3561]], "relaxed_in": "r²SCAN", "starting_structure": "a calculated one from the Materials Project"}, "values": {"net_doping_per_cm3": [1e+18, 1e+19, 1e+20, 1e+21], "seebeck_coefficient_microvolt_per_K": {"300 K": [-635, -437, -245, -91], "600 K": [-735, -537, -340, -162], "900 K": [-769, -591, -394, -205]}, "seebeck_coefficient_with_scattering_by_density_of_states_microvolt_per_K": {"300 K": [-568, -371, -186, -27], "600 K": [-664, -466, -271, -98], "900 K": [-704, -528, -331, -150]}, "seebeck_coefficient_by_axis_microvolt_per_K": {"a": {"300 K": [-638, -440, -246, -89], "600 K": [-735, -536, -340, -162], "900 K": [-767, -590, -393, -204]}, "c": {"300 K": [-631, -433, -242, -94], "600 K": [-735, -537, -341, -164], "900 K": [-771, -594, -396, -208]}}, "conductivity_over_relaxation_time_1e18_per_ohm_m_s": {"300 K": [0.036, 0.36, 3.6, 30], "600 K": [0.03, 0.3, 2.9, 26], "900 K": [0.026, 0.25, 2.5, 23]}, "conductivity_over_relaxation_time_by_axis_1e18_per_ohm_m_s": {"a": {"300 K": [0.034, 0.34, 3.4, 28], "600 K": [0.028, 0.28, 2.8, 24], "900 K": [0.024, 0.24, 2.3, 22]}, "c": {"300 K": [0.041, 0.4, 4.0, 33], "600 K": [0.033, 0.33, 3.2, 29], "900 K": [0.028, 0.28, 2.7, 25]}}, "undoped_seebeck_coefficient_microvolt_per_K": {"900 K": -170}, "undoped_seebeck_coefficient_with_scattering_by_density_of_states_microvolt_per_K": {"900 K": -104}, "undoped_seebeck_coefficient_by_axis_microvolt_per_K": {"a": {"900 K": -166}, "c": {"900 K": -176}}, "undoped_conductivity_over_relaxation_time_1e18_per_ohm_m_s": {"900 K": 0.0052}, "undoped_conductivity_over_relaxation_time_by_axis_1e18_per_ohm_m_s": {"a": {"900 K": 0.005}, "c": {"900 K": 0.0058}}, "undoped_carriers_of_each_sign_per_cm3": {"900 K": 1.2e+17}, "fermi_level_above_the_conduction_band_bottom_eV": {"300 K": [-0.12, -0.06, 0.0, 0.11], "600 K": [-0.31, -0.19, -0.07, 0.07], "900 K": [-0.53, -0.35, -0.17, 0.03]}, "conductivity_mass_in_electron_masses": {"300 K": [0.78, 0.78, 0.79, 0.94], "600 K": [0.95, 0.95, 0.96, 1.1], "900 K": [1.1, 1.1, 1.1, 1.2]}, "seebeck_mass_in_electron_masses": {"300 K": [3.0, 3.0, 3.0, 3.2], "600 K": [3.2, 3.2, 3.3, 3.4], "900 K": [3.3, 3.3, 3.3, 3.3]}, "highest_power_factor_over_relaxation_time_1e10_W_per_m_K2_s": {"300 K": 27, "600 K": 68, "900 K": 96}, "doping_at_that_power_factor_per_cm3": {"300 K": 4e+20, "600 K": 1e+21, "900 K": 1e+21}, "seebeck_coefficient_at_that_power_factor_microvolt_per_K": {"300 K": -148, "600 K": -162, "900 K": -205}, "gap_of_these_bands_eV": 1.37}, "ground_state": {"method": "r²SCAN", "program": "dft", "energy_above_hull_meV_per_atom": 0, "magnetic_order": "none"}, "notes_on_the_results": {"notes": ["The undoped crystal's own electrons and holes change the coefficient by 10 μV/K or more up to 10¹⁸ per cm³ at 900 K, and the second set's often at heavier doping and lower temperature too. Those values hang on the gap, and on giving electrons and holes the same relaxation time. r²SCAN usually makes a gap too narrow. HSE06 gives these bands a gap of 1.91 eV.", "The bands have a gap of 1.37 eV, against a gap of 1.43 eV without spin–orbit coupling. r²SCAN puts empty f bands too low and filled ones too high, so these results would be unreliable if the narrow f bands of La lay near a band edge, which this calculation doesn't tell.", "Within 0.3 eV of their bottom, the conduction bands have minima at a point near k = (0.4, 0, 0.51) (6 valleys, in one spin–orbit branch), at a point near k = (0.4, 0, 0.51) (6 valleys, in one spin–orbit branch, 0.10 eV higher) and at a point near k = (0, 0.19, 0.24) (6 valleys, in one spin–orbit branch, 0.19 eV higher). Here k is in the reciprocal axes of the conventional cell. Valleys with a barrier of under 15 meV between them count as one. Where the coupling parts the spins, a valley that is named for a point may lie beside it.", "The undoped values hang on the gap, and the coefficient above all on the assumption that electrons and holes have the same relaxation time. At 300 and 600 K the gap is too wide for the sums to give them.", "The highest power factor is sought among the dopings of 10¹⁷ to 10²¹ per cm³ that give the coefficient the carriers' own sign, and leave the Fermi level within 0.5 eV of the gap. At 600 and 900 K it is still rising at one of those limits."]}, "run_times": {"this_property": ["r²SCAN+SOC single point with band energies, 3 runs (10 atoms, 4×4×4 k-mesh): from 19 s (bands at 44 k-points) to 57 s (bands at 266 k-points) on 16 vCPUs (Intel Xeon), summing to 2.1 min.", "BoltzTraP2, band interpolation and Boltzmann transport (10 atoms, 18 bands, 496 irreducible k-points): 9 s on 4 vCPUs (AMD EPYC).", "BoltzTraP2, band interpolation and search for valleys (10 atoms, 18 bands, 496 irreducible k-points): 4 s on 4 vCPUs (AMD EPYC).", "Together these used 35 vCPU-minutes."]}}